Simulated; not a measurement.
{"formula": "CsKWF6", "space_group": "P-31c", "property": "magnetic ground state among collinear orders", "method": {"name": "r²SCAN+U (U = 3 eV on W)", "program": "dft", "known_error": "On oxides and halides with a U in our tests, it told rightly whether a magnet has a net moment or is an antiferromagnet in 158 of 184, missed measured ordered moments by 0.3 μB on average, and gave an order to 10 of 11 that really have none. Its competing phases and elements may have used any of our builds. Put on one zero, their energies agreed within 0.13 meV per atom in nine of ten, but about one magnetic run in fifty ended in another state."}, "notes": ["The moments are spins alone, and a site's is that within a sphere whose radius is about 0.4 of its atom's shortest bond. That holds only a third to three quarters of a 4d or 5d ion's spin.", "The values with spin–orbit coupling rest on a further run, with no atom moved and the spins started along c. All the others leave it out.", "The gap in r²SCAN+U may be too narrow, but a U on Mo or W can also open a gap in a crystal that is really a metal.", "The magnetic orders were compared without spin–orbit coupling, which is strong on W, and can change which is lowest."], "caution": "Some of these results are doubtful; see the notes after them.", "structure": {"cell": {"a": 6.354, "c": 11.736}, "sites": [["Cs", "2b", 0, 0, 0], ["K", "2c", "1/3", "2/3", 0.25], ["W", "2d", "2/3", "1/3", 0.25], ["F", "12i", 0.0767, 0.4152, 0.6519]], "relaxed_in": "r²SCAN+U (U = 3 eV on W)", "starting_structure": "a calculated one from the Alexandria database"}, "values": {"magnetic_order": "ferromagnetic", "kind_of_order_is_decided_in_this_method": false, "net_moment_μB_per_formula_unit": 2.0, "magnetisation_T": 0.11, "site_moments_μB": {"W": 0.96, "F": 0.03}, "with_spin_orbit": {"sizes_of_spin_moments_μB": {"W": 0.92}, "net_spin_moment_μB_per_formula_unit": 1.93}, "without_it_on_the_same_k_points": {"sizes_of_spin_moments_μB": {"W": 0.96}, "net_spin_moment_μB_per_formula_unit": 2.0}}, "ground_state": {"method": "r²SCAN+U", "program": "dft", "energy_above_hull_meV_per_atom": 36}, "notes_on_the_results": {"notes": ["The lowest orders that were compared lie within 1 meV per magnetic atom of each other, so in this method the crystal would order only below about 10 K, if at all, unless other pairs of spins couple more strongly.", "The lowest calculated mixture of competing phases rests on the fitted energy of W, with which that metal's compounds are usually off by 0.1 eV for each of its atoms, and seldom by over 0.3. Alloys and other metal-rich compounds of W are left out in r²SCAN+U, and one of them might lower the mixture.", "The magnetic order is undecided, since the lowest states are too close to rank with confidence. One of them has opposed spins and no net moment, and the values are for another.", "This is the lowest state found from seven collinear starts. The gap depends on the order: in r²SCAN+U and on the same k-points, another state, with opposed spins and no net moment, has a gap that is 0.05 eV wider.", "The electrons with a U may settle in several states, and this is the lowest that a search found in this cell."]}}